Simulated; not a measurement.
{"formula": "Tb2BiO2", "space_group": "I4/mmm", "property": "vacancy", "of": {"defect": "Tb vacancy", "charge": 0}, "method": {"name": "r²SCAN supercell, relaxed in a fixed cell", "program": "our DFT code", "known_error": "In 25 pure metals the vacancy's energy was 0.3 eV from the measured one on average and up to 1.1 eV off; no alloy or metallic compound was checked, and of magnetic compounds only two oxides, whose O vacancies were 0.3 and 0.9 eV too high."}, "notes": ["It is in a supercell of 60 atoms that repeats every 11.0 Å.", "Its cell was run without spin, so no moment was looked for. The defect shifts the Fermi level of so small a cell, so the energy can lie 0.5 eV above a lone defect's.", "The 4f electrons of Tb are held in the core, so their moments are left out, and their number can't change beside a vacancy.", "In the compound the chemical potential of Tb is at most its element's, and wherever it is lower, the vacancy costs less by as much.", "The values leave out spin–orbit coupling.", "The remaining notes are on the crystal's structure and ground state.", "Tb is calculated as trivalent, with its 4f electrons held in the core, so their moment and levels are left out. Its PAW file is pslibrary's, regenerated with an added f projector that was set by agreement with VASP.", "The ground state's values with spin–orbit coupling are our DFT code's without it, plus the changes that VASP finds in r²SCAN, since our DFT code can't add it with our PAW files that hold 4f electrons in the core."], "caution": "Some of these results are doubtful; see the notes after them.", "structure": {"cell": {"a": 3.879, "c": 13.531}, "sites": [["Tb", "4e", 0, 0, 0.3324], ["Bi", "2a", 0, 0, 0], ["O", "4d", 0, 0.5, 0.25]], "relaxed_in": "r²SCAN", "starting_structure": "a calculated one from the Materials Project"}, "values": {"formation_energy_with_its_atom_put_in_its_element_eV": 7.2, "the_same_with_no_atom_moved_eV": 9.12, "element_as": "hcp Tb (space group P6_3/mmc; taken without spin, though weak 5d moments would lower that metal by about 20 meV per atom in r²SCAN with 4f frozen)", "change_of_net_moment_without_4f_moments_muB": null}, "ground_state": {"method": "r²SCAN", "program": "our DFT code", "energy_above_hull_meV_per_atom": 0, "magnetic_order_without_4f_moments": "none"}, "notes_on_the_results": {"notes": ["The energy with no atom moved is rough, since it adds the gain by relaxing as found on the relaxation's coarser k-points.", "Relaxing moves the nearest atoms: 4 O by 0.23 Å outwards. The distances that shorten by 0.4 Å or more, to under 3.6 Å, are 4 Bi–Bi from 3.88 to 3.42 Å.", "The final run's finer k-points lowered the vacancy's energy by 0.79 eV, which is included. One Bi lies 7.1 Å away, about as far as the supercell reaches, yet its bond to one Bi, which is 5.9 Å from the defect, goes from 3.88 to 3.99 Å. So the distortion may be that of the defect and its copies together, and a lone one's may differ. A learned potential (PET-OMat) gave DFT its first guess. It finds the crystal itself ready to distort, which may be its own error, so it didn't look for other minima, and one may be lower. From the undistorted crystal, DFT reached the same energy."]}, "run_times": {"this_property": ["The learned potential PET-OMat, relaxations of a supercell with a vacancy (59 atoms, 1 defect position): 33 s on 16 vCPUs (Intel Xeon).", "Our DFT code, r²SCAN relaxation in a fixed cell, 3 runs (16 k-points): from 43 s (60 atoms, 5 steps) to 64 s (59 atoms, 7 steps) on 16 vCPUs (AMD EPYC), summing to 2.6 min.", "Our DFT code, r²SCAN single point, 3 runs: from 31 s (59 atoms, 16 k-points) to 1.9 min (59 atoms, 144 k-points) on 16 vCPUs (AMD EPYC), summing to 3.0 min.", "Our DFT code, r²SCAN single point (5 atoms, 192 k-points): 6 s on 4 vCPUs (AMD EPYC).", "Together these used 1.7 vCPU-hours.", "Its runs, timed or not, include those on the perfect crystal, but not any shared ones behind its element's energy."]}}